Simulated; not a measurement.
{"formula": "LaGaGe2", "space_group": "P4/mmm", "property": "plasma frequency and Fermi velocity", "method": {"name": "r²SCAN", "program": "The DFT code and BoltzTraP2 26.3.1", "known_error": "In our tests on 28 metals, its plasma frequencies missed the measured ones by 13% in the median and were mostly too high, most of all in the magnets Fe and FeSn, at 1.7 and 2.6 times the measured."}, "notes": ["BoltzTraP2 interpolated the bands from 9933 irreducible k-points. The sums over the Fermi surface are at 300 K, without spin–orbit coupling. The plasma frequency is Drude's, unscreened. All electrons are taken to have one mean free path λ, which isn't calculated. Correlations that make electrons heavier are left out."], "values": {"plasma_frequency_eV": 6.48, "rms_fermi_velocity_1e5_m_per_s": 9.19, "resistivity_times_mean_free_path_1e-16_ohm_m2": 11.4, "lowest_plasma_frequency_eV": 5.99, "highest_plasma_frequency_eV": 6.71, "resistivity_times_mean_free_path_along_best_axis_1e-16_ohm_m2": 10.9, "resistivity_times_mean_free_path_along_worst_axis_1e-16_ohm_m2": 12.8}, "structure": {"cell": {"a": 4.454, "c": 4.42}, "sites": [["La", "1a", 0, 0, 0], ["Ga", "1c", 0.5, 0.5, 0], ["Ge", "2e", 0, 0.5, 0.5]], "relaxed_in": "r²SCAN", "starting_structure": "a calculated one from the Alexandria database"}, "ground_state": {"method": "r²SCAN", "program": "dft", "energy_above_hull_meV_per_atom": 205, "magnetic_order": "none"}, "notes_on_the_results": {"notes": ["The plasma frequency is 6.71 eV in the ab plane and 5.99 along c, with a root mean square of 6.48. On their own k-mesh, these sums have 0.42 states per eV and atom at the Fermi level.", "The resistivity times λ is 10.9 × 10⁻¹⁶ Ω m² in the ab plane and 12.8 along c, with a harmonic mean of 11.4."]}, "run_times": {"this_property": ["r²SCAN single point with band energies, 8 runs (4 atoms, 490 k-points): from 15 s (bands at 320 k-points) to 27 s (bands at 540 k-points) on 4 vCPUs (Intel Xeon), summing to 2.4 min.", "r²SCAN single point with band energies, 5 runs (4 atoms, 490 k-points): from 10 s (bands at 1,386 k-points) to 36 s (bands at 3,311 k-points) on 16 vCPUs (Intel Xeon), summing to 1.8 min.", "BoltzTraP2, band interpolation and Boltzmann transport, 4 runs (4 atoms, 3 bands): from 6 s (100 irreducible k-points) to 16 s (1,386 irreducible k-points) on 4 vCPUs (AMD EPYC), summing to 36 s.", "BoltzTraP2, band interpolation and Boltzmann transport, 2 runs (4 atoms, 3 bands): 63 s (3,720 irreducible k-points) and 11 min (9,933 irreducible k-points) on 32 vCPUs (AMD EPYC).", "Together these used 7.1 vCPU-hours."]}}